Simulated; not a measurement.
{"formula": "C17H16N4", "space_group": "Pc", "property": "orbital make-up of the electronic states", "method": {"name": "r²SCAN+rVV10, with Löwdin's projections of the states", "program": "our DFT code", "known_error": "In our tests on 61 crystals, our DFT code and VASP agreed within 0.05 eV on a centre and 1 point on a share nine times in ten, but another choice of orbitals often changes a share by 10 to 60% of itself, and typically moves a centre by 0.1 eV, or by 0.3 for an early metal's d and 0.7 for a metal's p."}, "notes": ["Our DFT code projects the states on free atoms' orbitals, made orthogonal by Löwdin's method, and our own script averages over energy, so counts and shares are approximate.", "A shell's centre is the mean energy of the middle 80% of its filled states, over all its element's atoms, and its marks are the means around their 10% and 90% points. Its count includes its share of the bonds, so a formally empty shell has one too.", "Energies are from the valence-band top, and states are counted down to −12 eV. A shell may have gaps between its marks, so its centre is a mean and needn't be a level. Weight in a distant band can pull a mark far out, and the centre too.", "The shares of the highest filled and the lowest empty state are means over any states that are degenerate with them. Those within 0.3 eV can differ, since a flatter band nearby can outweigh that state.", "The rest of the states lies in shells that aren't named, such as most elements' outer s, or in no orbital, as between the atoms."], "caution": "Some of these results are doubtful; see the notes after them.", "structure": {"cell": {"a": 6.778, "b": 14.115, "c": 8.426, "beta": 121.77}, "sites": [["C", "2a", 0, 0.0014, 0], ["C", "2a", 0.014, 0.3439, 0.5289], ["C", "2a", 0.0442, 0.1711, 0.535], ["C", "2a", 0.0626, 0.0917, 0.0668], ["C", "2a", 0.1309, 0.0785, 0.6055], ["C", "2a", 0.1912, 0.281, 0.223], ["C", "2a", 0.2149, 0.4132, 0.5944], ["C", "2a", 0.2158, 0.2645, 0.8289], ["C", "2a", 0.2625, 0.1082, 0.2451], ["C", "2a", 0.3204, 0.201, 0.3226], ["C", "2a", 0.3419, 0.061, 0.7764], ["C", "2a", 0.3519, 0.4261, 0.8057], ["C", "2a", 0.4035, 0.0293, 0.3441], ["C", "2a", 0.4243, 0.33, 0.903], ["C", "2a", 0.5118, 0.2153, 0.5037], ["C", "2a", 0.5613, 0.49, 0.8699], ["C", "2a", 0.8632, 0.1744, 0.3416], ["H", "2a", 0.0844, 0.2972, 0.8497], ["H", "2a", 0.1419, 0.4811, 0.5265], ["H", "2a", 0.2591, 0.196, 0.8972], ["H", "2a", 0.235, 0.4596, 0.8422], ["H", "2a", 0.3299, 0.3884, 0.5483], ["H", "2a", 0.4604, 0.1181, 0.8539], ["H", "2a", 0.4994, 0.3384, 0.0531], ["H", "2a", 0.5081, 0.4408, 0.302], ["H", "2a", 0.5576, 0.2977, 0.8844], ["H", "2a", 0.5645, 0.0406, 0.4763], ["H", "2a", 0.6545, 0.5002, 1.0211], ["H", "2a", 0.6834, 0.4579, 0.8379], ["H", "2a", 0.8432, 0.0089, 0.3648], ["H", "2a", 0.8898, 0.3707, 0.5638], ["H", "2a", 0.9248, 0.333, 0.3786], ["H", "2a", 0.955, 0.1506, 0.9837], ["N", "2a", 0.0829, 0.3471, 0.1407], ["N", "2a", 0.0998, 0.253, 0.6259], ["N", "2a", 0.6694, 0.2239, 0.6557], ["N", "2a", 0.7128, 0.1697, 0.1874]], "relaxed_in": "r²SCAN+rVV10", "starting_structure": "a measured one from the Crystallography Open Database"}, "values": {"filled_shells": {"C 2p": {"electrons_per_atom": 2.8, "centre_eV": -5.39, "lower_mark_eV": -10.0, "upper_mark_eV": -2.3}, "H 1s": {"electrons_per_atom": 0.7, "centre_eV": -5.68, "lower_mark_eV": -10.4, "upper_mark_eV": -2.8}, "N 2p": {"electrons_per_atom": 3.4, "centre_eV": -4.24, "lower_mark_eV": -7.7, "upper_mark_eV": -2.1}}, "shares_within_0.3_eV_of_the_valence_band_top_percent": {"C 2p": 59, "N 2p": 37, "H 1s": 2, "the rest": 2}, "shares_within_0.3_eV_of_the_conduction_band_bottom_percent": {"C 2p": 57, "N 2p": 38, "H 1s": 2, "the rest": 3}, "shares_of_the_highest_filled_state_percent": {"C 2p": 65, "N 2p": 33, "the rest": 1}, "shares_of_the_lowest_empty_state_percent": {"C 2p": 54, "N 2p": 40, "H 1s": 3, "the rest": 3}}, "ground_state": {"method": "r²SCAN+rVV10", "program": "our DFT code", "energy_above_hull_meV_per_atom": 239, "magnetic_order": "none"}, "notes_on_the_results": {"notes": ["What a shell has below the lowest energy that is counted, as in the 2s bands of N, O and F, is left out, so its count can be short. That limit may run through a band here, so the marks and centres of H 1s may depend on it.", "The remaining notes are on the crystal's structure and ground state.", "In our tests on crystals of molecules, so narrow a gap in r²SCAN+rVV10 was typically 25 to 40% narrower than HSE06's, which may itself be too narrow."]}, "run_times": {"this_property": ["Our DFT code, r²SCAN+rVV10 single point with density of states (74 atoms, 48 k-points, 288-point k-mesh for the density of states): 3.8 min on 16 vCPUs (AMD EPYC)."]}}